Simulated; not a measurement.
{"formula": "La3AuN", "space_group": "Cmcm", "property": "electric field gradients and quadrupole couplings", "method": {"name": "r²SCAN+rVV10", "program": "dft", "known_error": "In our tests on 74 crystals, none a known magnet or with a U, 83 quadrupole couplings lay typically 10% from the measured ones, but small ones can be far off, and in four salts with nearly degenerate d orbitals Fe's Mössbauer splittings were mostly 1.6 to 3 times too large."}, "notes": ["The gradients are for atoms at rest. Vzz is the tensor's principal value of largest size. A coupling is the size of eQVzz/h, for the isotope's tabulated quadrupole moment Q (Stone, IAEA, INDC(NDS)-0833, 2021). A site's number counts its element's sites in the structure's order. The gradients are calculated with harder PAW data than usual, which can change the gradients at elements other than Au by about a tenth.", "Spin–orbit coupling is left out, which can move the gradients at and beside Au. In our tests it moved some heavy elements' by next to nothing, and Bi's in Bi₂Se₃ by over half.", "The gradients are those of the magnetic state, whose order, uneven filling of the orbitals or slight distortion can give a site a gradient or an asymmetry that the structure's symmetry forbids. Where it makes a site's atoms differ, the largest is given. An NQR line leaves out the hyperfine field of that order, which would split it."], "caution": "Some of these results are doubtful; see the notes after them.", "structure": {"cell": {"a": 3.79, "b": 13.261, "c": 10.077}, "sites": [["La", "4c", 0, 0.0608, 0.25], ["La", "8f", 0, 0.377, 0.0596], ["Au", "4c", 0, 0.7495, 0.25], ["N", "4a", 0, 0, 0]], "relaxed_in": "r²SCAN+rVV10", "starting_structure": "a calculated one from the Alexandria database"}, "values": {"sites": {"La1": {"Vzz_1e21_V_per_m2": -20.6, "asymmetry": 0.46, "isotope": "139La", "quadrupole_coupling_size_MHz": 103, "highest_NQR_line_MHz": 21.5}, "La2": {"Vzz_1e21_V_per_m2": 18.0, "asymmetry": 0.22, "isotope": "139La", "quadrupole_coupling_size_MHz": 89.8, "highest_NQR_line_MHz": 19.1}, "N": {"Vzz_1e21_V_per_m2": 0.57, "asymmetry": 0.31, "isotope": "14N", "quadrupole_coupling_size_MHz": 0.282, "highest_NQR_line_MHz": 0.234}}}, "ground_state": {"method": "r²SCAN+rVV10", "program": "dft", "energy_above_hull_meV_per_atom": 56, "magnetic_order": "ferromagnetic", "kind_of_order_is_decided_in_this_method": false}, "notes_on_the_results": {"notes": ["By Löwdin's projections, Au's d orbitals hold 9.56 electrons, and dxy + dx²−y² − (dxz + dyz)/2 − dz² is −0.02, with z along the axis of Vzz. These counts move charge from anions to cations, so they compare only between sites with like neighbours, and to about 0.03 electron. A positive imbalance makes Vzz more positive, but uneven p orbitals, which aren't counted, often outweigh it.", "At La1, La2 and N, a coarser mesh of k-points may change the gradient by up to a quarter, or by 0.04 × 10²¹ V/m² where it is small.", "The remaining notes are on the crystal's structure and ground state.", "The crystal lies 56 meV per atom above another structure of this formula, one from OQMD in space group Pnma.", "The magnetic order is undecided, since the lowest states are too close to rank with confidence. DFT often gives a metal weak moments that the real one lacks, so this one's may not be real."]}, "run_times": {"this_property": ["r²SCAN+rVV10 single point with electric field gradients, 2 runs (10 atoms, spin-polarised, 800 eV cutoff): 1.8 min (800 k-points) and 9.7 min (1,536 k-points) on 16 vCPUs.", "r²SCAN+rVV10 single point (10 atoms, 432 k-points, spin-polarised): 2.1 min on 16 vCPUs (Intel Xeon).", "Together these used 3.6 vCPU-hours."]}}